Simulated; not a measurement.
{"formula": "Mo3Mn8Si8", "space_group": "Pnma", "property": "magnetic ground state among collinear orders", "method": {"name": "r²SCAN", "program": "dft", "known_error": "On metals of V to Ni other than oxides and halides in our tests, it told rightly whether a magnet has a net moment or is an antiferromagnet in 82 of 96, made strong magnets' net moments 14% too large on average, and gave moments to 13 of 22 that have no magnetic order. Its competing phases and elements may have used any of our builds. Put on one zero, their energies agreed within 0.13 meV per atom in nine of ten, but about one magnetic run in fifty ended in another state."}, "notes": ["The moments are spins alone, and a site's is that within a sphere whose radius is about 0.4 of its atom's shortest bond.", "A label such as Mo1 counts that element's sites, in the structure's order.", "Plain r²SCAN's moments in the antiferromagnetic metals that we tested were about right where the measured ones are large, but 1 to 2 μB too high where those are about 2 μB or less. Plain r²SCAN also gives moments, small or large, to many metals that have no magnetic order.", "r²SCAN's large moments on Mn made several metals' volumes over 5% too large in our tests."], "caution": "Some of these results are doubtful; see the notes after them.", "structure": {"cell": {"a": 12.958, "b": 4.897, "c": 15.464}, "sites": [["Mo", "4c", 0.071, 0.25, 0.1966], ["Mo", "4c", 0.2505, 0.25, 0.4766], ["Mo", "4c", 0.3652, 0.25, 0.043], ["Mn", "4c", 0.1243, 0.25, 0.9961], ["Mn", "4c", 0.1347, 0.25, 0.6517], ["Mn", "4c", 0.3132, 0.25, 0.7497], ["Mn", "4c", 0.4509, 0.25, 0.5962], ["Mn", "8d", 0.0598, -0.0007, 0.3778], ["Mn", "8d", 0.1346, 0.0035, 0.827], ["Si", "4c", 0.0515, 0.25, 0.5152], ["Si", "4c", 0.2081, 0.25, 0.3085], ["Si", "4c", 0.2729, 0.25, 0.9002], ["Si", "4c", 0.4143, 0.25, 0.1983], ["Si", "4c", 0.45, 0.25, 0.4391], ["Si", "4c", 0.4981, 0.25, 0.7471], ["Si", "8d", 0.216, 0.0059, 0.118]], "relaxed_in": "r²SCAN", "starting_structure": "a calculated one from the Materials Project"}, "values": {"magnetic_order": "antiferromagnetic", "kind_of_order_is_decided_in_this_method": true, "net_moment_μB_per_formula_unit": 0.0, "site_moments_μB": {"Mo1": [0.13, -0.13], "Mo2": [0.08, -0.08], "Mo3": [0.1, -0.1], "Mn1": [3.29, -3.29], "Mn2": [2.59, -2.59], "Mn3": [2.84, -2.84], "Mn4": [3.19, -3.19], "Mn5": [2.85, -2.85], "Mn6": [2.41, -2.41], "Si7": [0.04, -0.04]}, "list_of_orders": [{"order": "the ground state's order (spins opposed in none of the Mn6–Mn6 pairs at 2.39 Å, none of the Mn1–Mn4 pairs at 2.68 Å, none of the Mn3–Mn5 pairs at 2.83 Å, all of the Mn3–Mn6 pairs at 2.88 Å, none of the Mn1–Mn6 pairs at 2.90 Å and all of the Mn1–Mn4 pairs at 3.02 Å)", "energy_meV_per_magnetic_atom": -31}, {"order": "spins opposed in none of the Mn6–Mn6 pairs at 2.39 Å, none of the Mn1–Mn4 pairs at 2.68 Å, all of the Mn3–Mn5 pairs at 2.83 Å, none of the Mn3–Mn6 pairs at 2.88 Å, none of the Mn1–Mn6 pairs at 2.90 Å and all of the Mn1–Mn4 pairs at 3.02 Å", "energy_meV_per_magnetic_atom": -24}, {"order": "spins opposed in none of the Mn6–Mn6 pairs at 2.39 Å, none of the Mn1–Mn4 pairs at 2.68 Å, none of the Mn3–Mn5 pairs at 2.83 Å, none of the Mn3–Mn6 pairs at 2.88 Å, none of the Mn1–Mn6 pairs at 2.90 Å and all of the Mn1–Mn4 pairs at 3.02 Å", "energy_meV_per_magnetic_atom": -18.4}, {"order": "parallel spins", "energy_meV_per_magnetic_atom": 0}, {"order": "spins opposed in all of the Mn6–Mn6 pairs at 2.39 Å, all of the Mn1–Mn4 pairs at 2.68 Å, all of the Mn3–Mn5 pairs at 2.83 Å, half of the Mn3–Mn6 pairs at 2.88 Å, half of the Mn1–Mn6 pairs at 2.90 Å and half of the Mn1–Mn4 pairs at 3.02 Å", "energy_meV_per_magnetic_atom": 102}]}, "ground_state": {"method": "r²SCAN", "program": "dft", "energy_above_hull_meV_per_atom": 0}, "notes_on_the_results": {"notes": ["By their coarse meshes of k-points, the list's energies can be several meV off.", "Spins are parallel out to 2.85 Å, and opposed in all of the Mn3–Mn6 pairs at 2.87 Å and in none of the Mn1–Mn6 pairs at 2.88 Å.", "This is the lowest state found from 97 collinear starts. The list's distances and energies, per Mn, are from rougher runs with fewer k-points, on the structure relaxed from parallel spins. With the two compared states relaxed and with the full k-points, this state lies 37 meV per Mn below parallel spins. The list leaves out further states, from −3.5 up.", "By our own fit to the orders' energies, the couplings compete. So a non-collinear order, which this search leaves out, is likely to be lower."]}}